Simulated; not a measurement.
{"formula": "MgSiAsP", "space_group": "Cc", "property": "phonon spectrum", "method": {"name": "harmonic phonons by finite displacements in r²SCAN", "program": "The DFT code for the forces and phonopy 4.13 for the dynamical matrices, with our own scripts for the force constants, their interpolation and the sums", "known_error": "In our tests of r²SCAN on insulators without moments, the highest optical frequency at Γ, without any longitudinal shift, was typically 1.3% from the measured one (91 crystals) and the entropy at 298 K 1.2% (62), with nine in ten within about 6 and 4%, but one soft polar mode was 30% too low. Those tests had phonopy's usual interpolation, and not this one, which hasn't been tested against measurement. It's least sure for the softest sound waves, which it can make too stiff or too soft, and so for the displacements, above all in layers, chains or molecules."}, "notes": ["The force constants are from frozen waves at 6 distinct wavevectors, on a superlattice that is at least 11 Å across.", "The LO–TO splitting is from Born charges and ε∞ found by perturbation theory with r²SCAN.", "The optical frequencies at Γ are without the shift of the longitudinal modes.", "The sums over the modes are given whether or not the crystal survives to each temperature, and leave out anharmonicity and thermal expansion.", "An instability between the calculated wavevectors could be missed, as could a weak one to a uniform strain.", "The Debye temperature is that of a Debye spectrum with the same mean frequency, and can lie far from the usual one, which rests on the sound waves.", "Wavevectors q are in the reciprocal axes of the conventional cell. After ≡ comes the shortest equivalent one.", "The remaining notes are on the crystal's structure and ground state.", "The gap in r²SCAN is typically 20 to 30% too narrow, by our tests."], "structure": {"cell": {"a": 8.232, "b": 8.232, "c": 6.594, "beta": 127.78}, "sites": [["Mg", "4a", 0, 0.1317, 0], ["Si", "4a", 0.0118, 0.3802, 0.4996], ["As", "4a", 0.1519, 0.1429, 0.7494], ["P", "4a", 0.1127, 0.3969, 0.2502]], "relaxed_in": "r²SCAN", "starting_structure": "a calculated one from the Open Quantum Materials Database"}, "values": {"has_imaginary_modes": false, "highest_frequency_cm-1": 498, "optical_frequencies_at_gamma_cm-1": [100, 103, 149, 151, 170, 174, 224, 248, 272, 280, 294, 307, 320, 337, 337, 377, 393, 431, 440, 455, 470], "highest_longitudinal_frequency_at_gamma_cm-1": 498, "frequencies_at_zone_boundary_cm-1": {"q = (1/2, 1/2, 1/2)": [66, 84, 100, 117, 129, 137, 159, 168, 184, 202, 230, 250, 263, 275, 328, 333, 338, 341, 376, 386, 440, 456, 467, 482], "q = (1, 0, 0) ≡ (0, 1, 0)": [74, 74, 88, 91, 100, 113, 142, 160, 210, 217, 250, 272, 273, 288, 321, 330, 338, 346, 381, 397, 432, 454, 465, 472], "q = (1, 0, 1/2)": [75, 75, 86, 86, 109, 109, 150, 150, 216, 216, 263, 263, 284, 284, 321, 321, 338, 338, 392, 392, 442, 442, 470, 470], "q = (1/2, 1/2, 0)": [78, 85, 100, 110, 125, 133, 162, 164, 176, 193, 221, 258, 263, 291, 329, 329, 338, 348, 384, 395, 434, 446, 465, 478], "q = (0, 0, 1/2)": [79, 79, 101, 101, 117, 117, 127, 127, 182, 182, 265, 265, 282, 282, 323, 323, 346, 346, 391, 391, 459, 459, 473, 473]}, "dispersion_cm-1": {"(ζ, 0, 0)": {"ζ = 0": [0, 0, 0, 100, 103, 149, 151, 170, 174, 224, 249, 272, 280, 294, 310, 320, 337, 343, 393, 394, 440, 446, 455, 474], "ζ = 1/4*": [38, 43, 81, 100, 106, 139, 141, 166, 172, 219, 246, 269, 277, 292, 320, 321, 341, 342, 393, 395, 440, 444, 458, 474], "ζ = 1/2*": [63, 71, 94, 108, 117, 125, 149, 158, 171, 216, 238, 270, 273, 285, 326, 327, 342, 343, 390, 395, 440, 443, 463, 474], "ζ = 3/4*": [72, 80, 93, 100, 114, 115, 129, 156, 213, 220, 234, 272, 273, 285, 324, 329, 340, 345, 385, 395, 435, 450, 465, 472], "ζ = 1": [74, 74, 88, 91, 100, 113, 142, 160, 210, 217, 250, 272, 273, 288, 321, 330, 338, 346, 381, 397, 432, 454, 465, 472]}, "(0, ζ, 0)": {"ζ = 0": [0, 0, 0, 100, 103, 149, 151, 170, 174, 225, 248, 272, 284, 296, 307, 327, 337, 341, 377, 395, 431, 442, 470, 483], "ζ = 1/4*": [33, 41, 62, 97, 111, 137, 158, 164, 178, 218, 244, 268, 282, 291, 316, 327, 337, 343, 377, 393, 431, 443, 471, 481], "ζ = 1/2*": [62, 76, 89, 103, 116, 130, 142, 162, 178, 216, 240, 267, 277, 289, 325, 328, 337, 346, 378, 392, 431, 447, 470, 477], "ζ = 3/4*": [78, 79, 89, 102, 109, 120, 129, 169, 186, 225, 244, 268, 276, 287, 325, 329, 337, 346, 380, 395, 432, 452, 467, 473], "ζ = 1": [74, 74, 88, 91, 100, 113, 142, 160, 210, 217, 250, 272, 273, 288, 321, 330, 338, 346, 381, 397, 432, 454, 465, 472]}, "(0, 0, ζ)": {"ζ = 0": [0, 0, 0, 100, 103, 150, 151, 170, 174, 224, 248, 280, 280, 294, 307, 320, 337, 343, 391, 393, 433, 440, 455, 482], "ζ = 1/8*": [30, 30, 42, 99, 103, 145, 146, 165, 170, 225, 251, 279, 280, 288, 311, 320, 341, 343, 391, 393, 437, 442, 456, 482], "ζ = 1/4*": [58, 58, 78, 95, 104, 134, 135, 152, 160, 225, 258, 271, 278, 284, 318, 321, 343, 347, 391, 392, 445, 449, 461, 480], "ζ = 3/8*": [76, 77, 94, 94, 114, 124, 128, 136, 158, 209, 264, 264, 279, 284, 322, 323, 344, 349, 391, 392, 455, 456, 467, 477], "ζ = 1/2": [79, 79, 101, 101, 117, 117, 127, 127, 182, 182, 265, 265, 282, 282, 323, 323, 346, 346, 391, 391, 459, 459, 473, 473]}}, "density_of_states": {"bin_width_cm-1": 25, "percent_of_modes": [0, 1, 4, 9, 8, 7, 6, 2, 4, 4, 8, 5, 3, 13, 0, 8, 0, 6, 8, 3]}, "mean_frequency_cm-1": 262, "mean_frequency_by_element_cm-1": {"Mg": 243, "Si": 345, "As": 169, "P": 291}, "debye_temperature_of_the_mean_frequency_K": 503, "widest_gap_cm-1": 33, "branch_groups": [{"branches": 14, "range_cm-1": [0, 296], "kinetic_energy_percent": {"As": 38, "Mg": 28, "P": 21, "Si": 12}}, {"branches": 4, "range_cm-1": [307, 350], "kinetic_energy_percent": {"Mg": 48, "P": 36}}, {"branches": 2, "range_cm-1": [376, 398], "kinetic_energy_percent": {"Si": 78, "As": 16}}, {"branches": 4, "range_cm-1": [431, 498], "kinetic_energy_percent": {"Si": 58, "P": 39}}], "zero_point_energy_meV_per_atom": 48.7, "vibrational_free_energy_meV_per_atom": {"50 K": 48, "100 K": 46, "200 K": 34, "298 K": 12, "600 K": -93, "1000 K": -291}, "vibrational_entropy_J_per_K_mol_atoms": {"50 K": 2.0, "100 K": 6.9, "200 K": 17.0, "298 K": 24.9, "600 K": 41.0, "1000 K": 53.4}, "isochoric_heat_capacity_J_per_K_mol_atoms": {"50 K": 4.3, "100 K": 10.5, "200 K": 18.3, "298 K": 21.4, "600 K": 24.0, "1000 K": 24.6}, "isochoric_specific_heat_at_298_K_J_per_g_K": 0.541, "mean_on_site_force_constant_N_per_m": {"Mg": 96, "Si": 225, "As": 168, "P": 185}, "rms_displacement_along_one_axis_at_298_K_Å": {"Mg": 0.11, "Si": 0.085, "As": 0.091, "P": 0.089}, "rms_displacement_along_one_axis_at_0_K_Å": {"Mg": 0.06, "Si": 0.049, "As": 0.043, "P": 0.05}, "rms_displacement_by_axis_at_298_K_Å": {"Mg": {"a": 0.103, "b": 0.103, "c": 0.117}, "Si": {"a": 0.085, "b": 0.085, "c": 0.083}, "As": {"a": 0.087, "b": 0.087, "c": 0.1}, "P": {"a": 0.087, "b": 0.087, "c": 0.085}}}, "ground_state": {"method": "r²SCAN", "program": "dft", "energy_above_hull_meV_per_atom": 2, "magnetic_order": "none"}, "notes_on_the_results": {"notes": ["For the interpolation, each force constant, apart from the dipoles' part, which is summed by Ewald's method, is shared among its pair's periodic images, with weights that fall as the seventh power of their distance, and the shares are then adjusted to meet Born and Huang's conditions of rotational invariance and zero stress. That leaves the modes at the superlattice's own wavevectors as they were calculated.", "The zone's boundary is listed only where a wave doubles the cell. The softest mode there has 68% of its kinetic energy on As, 13% on Mg and 13% on Si. As moves furthest.", "The dispersion's lines are in the reciprocal axes of the conventional cell, and run from Γ up to the wave that doubles the primitive cell. A point with * is interpolated, which is least sure for the lowest branches, and can make a real mode imaginary, or an imaginary one real. At ζ = 0 the longitudinal modes have their shift for that direction."]}, "run_times": {"this_property": ["r²SCAN single point, 25 runs (8 atoms, 128 k-points): 12 to 22 s each on 4 vCPUs (AMD EPYC), summing to 7.2 min.", "r²SCAN single point, 86 runs (16 atoms, 64 k-points): 11 to 45 s each on 16 vCPUs, summing to 21 min.", "r²SCAN DFPT permittivity and Born charges with their ground state (8 atoms, 80 k-points, further k-points of its own for the field's response): 27 s on 16 vCPUs (AMD EPYC).", "phonopy, phonon spectrum and thermal properties from given force constants (8 atoms): 3 s on 4 vCPUs (AMD EPYC).", "phonopy, phonon spectrum and thermal properties from given force constants (8 atoms): 7 s on 1 vCPU (Intel Xeon).", "phonopy, phonon density of states from given force constants (8 atoms): 3 s on 1 vCPU (Intel Xeon).", "phonopy, phonon dispersion from given force constants (8 atoms): 1 s on 1 vCPU (Intel Xeon).", "Together these used 6.3 vCPU-hours."]}}